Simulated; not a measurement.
{"formula": "CaAlAs", "space_group": "Cmcm", "property": "electric field gradients and quadrupole couplings", "method": {"name": "r²SCAN", "program": "dft", "known_error": "In our tests on 74 crystals, 83 quadrupole couplings of various elements lay typically 10% from the measured ones, and within 25% four times in five, though small ones can be far off."}, "notes": ["The gradients are for atoms at rest. Vzz is the tensor's principal value of largest size. A coupling is the size of eQVzz/h, for the isotope's tabulated quadrupole moment Q (Stone, IAEA, INDC(NDS)-0833, 2021)."], "caution": "Some of these results are doubtful; see the notes after them.", "values": {"sites": {"Ca": {"Vzz_1e21_V_per_m2": -0.62, "asymmetry": 0.05, "isotope": "43Ca", "quadrupole_coupling_size_MHz": 0.607, "highest_NQR_line_MHz": 0.13}, "Al": {"Vzz_1e21_V_per_m2": 3.42, "asymmetry": 0.86, "isotope": "27Al", "quadrupole_coupling_size_MHz": 12.1, "highest_NQR_line_MHz": 3.28}, "As": {"Vzz_1e21_V_per_m2": -7.09, "asymmetry": 0.17, "Vzz_axis": "along c", "isotope": "75As", "quadrupole_coupling_size_MHz": 53.3, "highest_NQR_line_MHz": 26.8}}}, "structure": {"cell": {"a": 3.867, "b": 16.081, "c": 4.662}, "sites": [["Ca", "4c", 0, 0.1693, 0.25], ["Al", "4c", 0, 0.9614, 0.25], ["As", "4c", 0, 0.3563, 0.25]], "relaxed_in": "r²SCAN", "starting_structure": "a calculated one from the Alexandria database"}, "ground_state": {"method": "r²SCAN", "program": "dft", "energy_above_hull_meV_per_atom": 82, "magnetic_order": "none"}, "notes_on_the_results": {"notes": ["By Löwdin's projections, As's p orbital along the axis of Vzz holds 1.49 electrons, and the two across it 1.30 each on average. These counts move charge from anions to cations, so they compare only between sites with like neighbours, and to about 0.03 electron. In our tests an imbalance of under 0.2 electron followed the gradient poorly.", "At Ca and Al, a coarser mesh of k-points may change the gradient by up to a quarter, or by 0.04 × 10²¹ V/m² where it is small.", "Where the asymmetry is near 1, Vzz's sign and axis say little."]}, "run_times": {"this_property": ["r²SCAN single point with electric field gradients (6 atoms, 2,646 k-points): 17 s on 16 vCPUs (Intel Xeon).", "r²SCAN single point with electric field gradients (6 atoms, 1,280 k-points): 38 s on 4 vCPUs (Intel Xeon).", "r²SCAN single point (6 atoms, 640 k-points): 17 s on 4 vCPUs (Intel Xeon).", "Together these used 8.2 vCPU-minutes."]}}